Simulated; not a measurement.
{"formula": "Rb2LiLuCl6", "space_group": "Fm-3m", "property": "band gap", "method": {"name": "HSE06, without phonons or spin–orbit coupling, but for the values that name the coupling", "program": "dft"}, "values": {"band_gap_eV": 6.74, "gap_type": "direct", "valence_top_at": "Γ", "conduction_bottom_at": "Γ", "least_direct_gap_eV": 6.74, "band_gap_with_spin_orbit_eV": 6.66}, "structure": {"cell": {"a": 10.156}, "sites": [["Rb", "8c", 0.25, 0.25, 0.25], ["Li", "4a", 0, 0, 0], ["Lu", "4b", 0.5, 0.5, 0.5], ["Cl", "24e", 0.2481, 0, 0]], "relaxed_in": "r²SCAN+rVV10", "starting_structure": "a calculated one from the Alexandria database"}, "ground_state": {"method": "r²SCAN+rVV10", "program": "dft", "energy_above_hull_meV_per_atom": 0, "band_gap_eV": 5.8, "magnetic_order": "none"}, "notes_on_the_results": {"notes": ["The gap with spin–orbit coupling is HSE06's, less the 0.08 eV that the coupling takes from the gap in r²SCAN on this structure."], "on_the_method": {"known_error": "In our tests on 19 halides to which it gave over 6 eV, HSE06 was 2 eV narrower than the measured gap on average."}}, "run_times": {"this_property": ["HSE06 single point with band energies (10 atoms, 3×3×3 k-mesh, bands at 3 k-points): 18 s on 16 vCPUs (Intel Xeon).", "r²SCAN single point, 2 runs (10 atoms): 8 s (4×4×4 k-mesh) and 9 s (6×6×6 k-mesh) on 4 vCPUs (Intel Xeon).", "r²SCAN single point with band energies, 2 runs (10 atoms, 4×4×4 k-mesh): 6 s (bands at 2 k-points) and 9 s (bands at 20 k-points) on 4 vCPUs (Intel Xeon).", "r²SCAN+SOC single point with band energies (10 atoms, 4×4×4 k-mesh, with a search for the band edges over many further k-points): 6 s on 16 vCPUs (AMD EPYC).", "Together these used 8.5 vCPU-minutes.", "Of these, the runs added for a study of the band edges with spin–orbit coupling (methods run: r²SCAN, r²SCAN+SOC) used 3.7 vCPU-minutes.", "A calculation may also rest on runs that weren't added for it."]}}